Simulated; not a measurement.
{"formula": "BaAg2GeSe4", "space_group": "I222", "property": "phonon spectrum", "method": {"name": "harmonic phonons by finite displacements in r²SCAN+rVV10", "program": "The DFT code for the forces and phonopy 4.13 for the dynamical matrices, with our own scripts for the force constants, their interpolation and the sums", "known_error": "In our tests of r²SCAN on insulators without moments, the highest optical frequency at Γ, without any longitudinal shift, was typically 1.3% from the measured one (91 crystals) and the entropy at 298 K 1.2% (62), with nine in ten within about 6 and 4%, but one soft polar mode was 30% too low. Those tests had phonopy's usual interpolation, and not this one, which hasn't been tested against measurement. It's least sure for the softest sound waves, which it can make too stiff or too soft, and so for the displacements, above all in layers, chains or molecules."}, "notes": ["The force constants are from frozen waves at 5 distinct wavevectors, on a superlattice that is at least 13 Å across.", "The LO–TO splitting is from Born charges and ε∞ found by perturbation theory with r²SCAN.", "The optical frequencies at Γ are without the shift of the longitudinal modes.", "The sums over the modes are given whether or not the crystal survives to each temperature, and leave out anharmonicity and thermal expansion.", "An instability between the calculated wavevectors could be missed, as could a weak one to a uniform strain.", "The Debye temperature is that of a Debye spectrum with the same mean frequency, and can lie far from the usual one, which rests on the sound waves.", "Wavevectors q are in the reciprocal axes of the conventional cell.", "The remaining notes are on the crystal's structure and ground state.", "r²SCAN+rVV10 puts Cu's and Ag's filled d levels too high, so such a compound's gap is typically 0.6 to 1.1 eV too narrow, and can close."], "values": {"has_imaginary_modes": false, "highest_frequency_cm-1": 289, "optical_frequencies_at_gamma_cm-1": [34, 41, 44, 52, 55, 66, 86, 94, 108, 114, 115, 124, 135, 146, 149, 187, 193, 206, 272, 273, 279], "highest_longitudinal_frequency_at_gamma_cm-1": 289, "frequencies_at_zone_boundary_cm-1": {"q = (1/2, 1/2, 0)": [28, 35, 37, 40, 42, 53, 68, 69, 76, 79, 92, 98, 105, 111, 122, 138, 148, 155, 185, 189, 211, 276, 279, 281], "q = (0, 0, 1)": [30, 34, 35, 52, 60, 65, 69, 71, 74, 92, 92, 99, 103, 104, 122, 127, 139, 161, 191, 192, 209, 277, 282, 285], "q = (0, 1/2, 1/2)": [30, 38, 41, 49, 52, 55, 57, 58, 76, 85, 92, 98, 100, 122, 125, 127, 146, 154, 188, 193, 209, 275, 276, 286], "q = (1/2, 0, 1/2)": [34, 39, 42, 45, 49, 52, 67, 69, 70, 78, 90, 98, 100, 105, 127, 140, 147, 157, 186, 190, 212, 274, 282, 282]}, "dispersion_cm-1": {"(ζ, 0, 0)": {"ζ = 0": [0, 0, 0, 34, 41, 44, 54, 55, 66, 86, 94, 114, 114, 115, 125, 135, 146, 149, 193, 194, 206, 272, 279, 286], "ζ = 1/4*": [19, 23, 40, 41, 44, 51, 54, 59, 65, 79, 93, 105, 108, 113, 121, 142, 147, 152, 190, 194, 208, 274, 279, 285], "ζ = 1/2*": [31, 33, 41, 46, 53, 56, 61, 66, 72, 78, 93, 95, 102, 110, 121, 139, 150, 155, 185, 190, 213, 277, 281, 281], "ζ = 3/4*": [32, 35, 40, 48, 50, 63, 65, 71, 72, 87, 91, 97, 105, 120, 123, 123, 143, 159, 187, 189, 213, 278, 281, 284], "ζ = 1": [30, 34, 35, 52, 60, 65, 69, 71, 74, 92, 92, 99, 103, 104, 122, 127, 139, 161, 191, 192, 209, 277, 282, 285]}, "(0, ζ, 0)": {"ζ = 0": [0, 0, 0, 34, 41, 44, 52, 55, 80, 87, 94, 108, 115, 124, 124, 135, 146, 149, 187, 198, 206, 272, 273, 289], "ζ = 1/4*": [20, 22, 34, 39, 42, 46, 53, 54, 75, 85, 91, 109, 111, 123, 124, 131, 148, 149, 187, 196, 208, 272, 274, 288], "ζ = 1/2*": [32, 36, 39, 48, 52, 54, 57, 64, 73, 84, 87, 104, 110, 118, 123, 125, 144, 155, 189, 192, 210, 274, 277, 286], "ζ = 3/4*": [31, 36, 39, 47, 56, 61, 68, 70, 76, 86, 91, 100, 107, 107, 122, 126, 140, 160, 190, 191, 210, 276, 281, 285], "ζ = 1": [30, 34, 35, 52, 60, 65, 69, 71, 74, 92, 92, 99, 103, 104, 122, 127, 139, 161, 191, 192, 209, 277, 282, 285]}, "(0, 0, ζ)": {"ζ = 0": [0, 0, 0, 34, 41, 45, 52, 55, 66, 86, 102, 108, 114, 115, 124, 136, 146, 162, 187, 193, 206, 273, 279, 284], "ζ = 1/4*": [16, 18, 27, 38, 43, 48, 50, 56, 71, 86, 93, 107, 111, 119, 125, 131, 149, 160, 187, 193, 207, 274, 280, 283], "ζ = 1/2*": [26, 31, 34, 46, 48, 54, 54, 69, 75, 80, 89, 103, 106, 115, 127, 127, 150, 158, 188, 193, 208, 276, 282, 282], "ζ = 3/4*": [32, 32, 34, 49, 56, 60, 66, 70, 75, 90, 94, 96, 103, 105, 125, 127, 143, 160, 190, 193, 209, 277, 282, 284], "ζ = 1": [30, 34, 35, 52, 60, 65, 69, 71, 74, 92, 92, 99, 103, 104, 122, 127, 139, 161, 191, 192, 209, 277, 282, 285]}}, "density_of_states": {"bin_width_cm-1": 20, "percent_of_modes": [0, 10, 17, 12, 10, 9, 8, 9, 0, 8, 4, 0, 0, 7, 5]}, "mean_frequency_cm-1": 122, "mean_frequency_by_element_cm-1": {"Ag": 73, "Ba": 79, "Ge": 203, "Se": 137}, "debye_temperature_of_the_mean_frequency_K": 234, "widest_gap_cm-1": 58, "branch_groups": [{"branches": 18, "range_cm-1": [0, 162], "kinetic_energy_percent": {"Se": 49, "Ag": 28, "Ba": 17}}, {"branches": 2, "range_cm-1": [185, 198], "kinetic_energy_percent": {"Se": 56, "Ag": 43}}, {"branches": 1, "range_cm-1": [206, 214], "kinetic_energy_percent": {"Se": 94}}, {"branches": 3, "range_cm-1": [272, 289], "kinetic_energy_percent": {"Ge": 60, "Se": 40}}], "zero_point_energy_meV_per_atom": 22.7, "vibrational_free_energy_meV_per_atom": {"50 K": 21, "100 K": 13, "200 K": -16, "298 K": -56, "600 K": -223, "1000 K": -505}, "vibrational_entropy_J_per_K_mol_atoms": {"50 K": 9.0, "100 K": 19.9, "200 K": 34.6, "298 K": 44.0, "600 K": 61.1, "1000 K": 73.7}, "isochoric_heat_capacity_J_per_K_mol_atoms": {"50 K": 12.3, "100 K": 18.9, "200 K": 22.9, "298 K": 24.0, "600 K": 24.7, "1000 K": 24.9}, "isochoric_specific_heat_at_298_K_J_per_g_K": 0.259, "mean_on_site_force_constant_N_per_m": {"Ag": 52, "Ba": 57, "Ge": 216, "Se": 109}, "rms_displacement_along_one_axis_at_298_K_Å": {"Ag": 0.177, "Ba": 0.12, "Ge": 0.105, "Se": 0.118}, "rms_displacement_along_one_axis_at_0_K_Å": {"Ag": 0.055, "Ba": 0.043, "Ge": 0.042, "Se": 0.046}, "rms_displacement_by_axis_at_298_K_Å": {"Ag": {"a": 0.144, "b": 0.179, "c": 0.202}, "Ba": {"a": 0.131, "b": 0.119, "c": 0.109}, "Ge": {"a": 0.098, "b": 0.106, "c": 0.11}, "Se": {"a": 0.112, "b": 0.116, "c": 0.126}}}, "structure": {"cell": {"a": 7.05, "b": 7.276, "c": 8.221}, "sites": [["Ag", "4i", 0, 0, 0.3148], ["Ba", "2b", 0.5, 0, 0], ["Ge", "2d", 0, 0.5, 0], ["Se", "8k", 0.1927, 0.3081, 0.8377]], "relaxed_in": "r²SCAN+rVV10", "starting_structure": "a measured one from the Crystallography Open Database"}, "ground_state": {"method": "r²SCAN+rVV10", "program": "dft", "energy_above_hull_meV_per_atom": 0, "magnetic_order": "none"}, "notes_on_the_results": {"notes": ["For the interpolation, each force constant, apart from the dipoles' part, which is summed by Ewald's method, is shared among its pair's periodic images, with weights that fall as the seventh power of their distance, and the shares are then adjusted to meet Born and Huang's conditions of rotational invariance and zero stress. That leaves the modes at the superlattice's own wavevectors as they were calculated.", "The zone's boundary is listed only where a wave doubles the cell. The softest mode there has 59% of its kinetic energy on Ag and 36% on Se. Ag moves furthest.", "The dispersion's lines are in the reciprocal axes of the conventional cell, and run from Γ up to the wave that doubles the primitive cell. A point with * is interpolated, which is least sure for the lowest branches, and can make a real mode imaginary, or an imaginary one real. At ζ = 0 the longitudinal modes have their shift for that direction."]}, "run_times": {"this_property": ["r²SCAN+rVV10 single point (8 atoms, 256 k-points): 36 s on 4 vCPUs (AMD EPYC).", "r²SCAN+rVV10 single point, 57 runs: from 18 s (8 atoms, 256 k-points) to 64 s (16 atoms, 128 k-points) on 16 vCPUs (AMD EPYC), summing to 33 min.", "r²SCAN DFPT permittivity and Born charges with their ground state (8 atoms, 192 k-points, further k-points of its own for the field's response): 75 s on 16 vCPUs (AMD EPYC).", "phonopy, phonon spectrum and thermal properties from given force constants (8 atoms): 2 s on 4 vCPUs (AMD EPYC).", "phonopy, phonon spectrum and thermal properties from given force constants (8 atoms): 5 s on 1 vCPU (Intel Xeon).", "phonopy, phonon density of states from given force constants (8 atoms): 2 s on 1 vCPU (Intel Xeon).", "phonopy, phonon dispersion from given force constants (8 atoms): 1 s on 1 vCPU (Intel Xeon).", "Together these used 9.2 vCPU-hours."]}}